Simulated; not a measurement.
{"formula": "Tl(IO3)3", "space_group": "R-3", "property": "Bader charges", "method": {"name": "r²SCAN+rVV10, with Bader's analysis of the density", "program": "our DFT code", "known_error": "In our tests on over 100 crystals, our DFT code's and VASP's mean charges of an element differed by 0.01 e in the median, and by about 0.3 e at most, in perchlorates, where our DFT code's match a calculation with all the electrons."}, "notes": ["A Bader charge is not an oxidation state: in a salt it's usually smaller, and in an alloy it also counts how the atoms share the space.", "Our own script averages the atoms' charges, and gives any maximum of the density on a bond between two like atoms of a non-metal or metalloid to those atoms.", "The values leave out spin–orbit coupling.", "The remaining notes are on the crystal's structure and ground state.", "The gap in r²SCAN+rVV10 is typically 20 to 30% too narrow, by our tests."], "values": {"mean_charges_e": {"Tl": 1.8, "I": 2.71, "O": -1.1}, "mean_basin_volumes_Å3": {"Tl": 15.3, "I": 16.4, "O": 14.5}}, "structure": {"cell": {"a": 9.829, "c": 14.155}, "sites": [["Tl", "6c", 0, 0, 0.1751], ["I", "18f", 0.0033, 0.2958, 0.5837], ["O", "18f", 0.0379, 0.1914, 0.2779], ["O", "18f", 0.0357, 0.7546, 0.5407], ["O", "18f", 0.0522, 0.2101, 0.9113]], "relaxed_in": "r²SCAN+rVV10", "starting_structure": "a calculated one from the Materials Project"}, "ground_state": {"method": "r²SCAN+rVV10", "program": "our DFT code", "energy_above_hull_meV_per_atom": 0, "magnetic_order": "none"}, "run_times": {"this_property": ["Our DFT code, r²SCAN+rVV10 single point with Bader charges (26 atoms, 108 k-points): 14 s on 16 vCPUs (AMD EPYC)."]}}